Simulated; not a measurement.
{"formula": "Sr2NiSn3", "space_group": "Fmmm", "property": "orbital make-up of the electronic states", "method": {"name": "r²SCAN, with Löwdin's projections of the states", "program": "our DFT code", "known_error": "In our tests on 61 crystals, our DFT code and VASP agreed within 0.05 eV on a centre and 1 point on a share nine times in ten, but another choice of orbitals often changes a share by 10 to 60% of itself, and typically moves a centre by 0.1 eV, or by 0.3 for an early metal's d and 0.7 for a metal's p."}, "notes": ["Our DFT code projects the states on free atoms' orbitals, made orthogonal by Löwdin's method, and our own script averages over energy, so counts and shares are approximate.", "A shell's centre is the mean energy of the middle 80% of its filled states, over all its element's atoms, and its marks are the means around their 10% and 90% points. Its count includes its share of the bonds, so a formally empty shell has one too.", "Energies are from the Fermi level, and states are counted down to −12 eV, or −17 for Sn 5s and Sn 5p. A shell may have gaps between its marks, so its centre is a mean and needn't be a level. Weight in a distant band can pull a mark far out, and the centre too.", "Densities of states are of both spins, and are converged to about 5%, except beside narrow peaks and in dips. Those at the Fermi level are averaged over about 0.1 eV, so beside a steep edge they take in its tail.", "The rest of the states lies in shells that aren't named, such as most elements' outer s, or in no orbital, as between the atoms. Most metals' empty p shells aren't projected on, so their neighbours' counts and shares take in part of that weight.", "The empty d shell of Sr is projected on for the shares, and not for the counts.", "The d shell of Sr is wide enough to take in part of the neighbours' states, so its weight at the Fermi level can be too high.", "These states are calculated without spin–orbit coupling, which would split Sn 5p."], "structure": {"cell": {"a": 9.17, "b": 9.612, "c": 15.942}, "sites": [["Sr", "8f", 0.25, 0.25, 0.25], ["Sr", "8h", 0, 0.2441, 0], ["Ni", "8i", 0, 0, 0.332], ["Sn", "8i", 0, 0, 0.1779], ["Sn", "16n", 0.2303, 0, 0.4108]], "relaxed_in": "r²SCAN", "starting_structure": "a calculated one from the Alexandria database"}, "values": {"filled_shells": {"Ni 3d": {"electrons_per_atom": 9.0, "centre_eV": -1.33, "lower_mark_eV": -2.3, "upper_mark_eV": -0.6}, "Sn 5s": {"electrons_per_atom": 1.5, "centre_eV": -7.43, "lower_mark_eV": -9.2, "upper_mark_eV": -3.4}, "Sn 5p": {"electrons_per_atom": 3.3, "centre_eV": -2.22, "lower_mark_eV": -5.5, "upper_mark_eV": -0.5}}, "states_at_the_fermi_level_per_eV_per_atom": 0.48, "mean_states_per_eV_per_atom_in_ranges_from_the_fermi_level": {"−1.5 to 0 eV": 1.12, "−0.3 to 0 eV": 0.64, "0 to 0.3 eV": 0.45, "0 to 1.5 eV": 0.34}, "shares_at_the_fermi_level_percent": {"Sn 5p": 43, "Ni 3d": 26, "Sr 4d": 25, "Sn 5s": 1, "the rest": 5}, "states_at_the_fermi_level_per_eV_per_atom_of_its_element": {"Sr 4d": 0.36, "Ni 3d": 0.75, "Sn 5s": 0.013, "Sn 5p": 0.41}}, "ground_state": {"method": "r²SCAN", "program": "our DFT code", "energy_above_hull_meV_per_atom": 70, "magnetic_order": "none"}, "notes_on_the_results": {"notes": ["Within 1.5 eV of the Fermi level the density of states, per eV and atom and averaged over about 0.1 eV, is highest (2.09) at −1.10 eV. It stays above half of that from −2.08 to −0.88 eV, which reaches beyond those 1.5 eV. Within 1.5 eV of the Fermi level it is lowest (0.24) at +0.50 eV."]}, "run_times": {"this_property": ["Our DFT code, r²SCAN single point with density of states, 2 runs (12 atoms, 6×6×6 k-mesh, 11×11×11 k-mesh for the density of states): 69 s to 2.0 min each on 16 vCPUs (Intel Xeon).", "Of these, the runs added for the analysis of the shells (methods run: r²SCAN) used 33 vCPU-minutes.", "Of these, the runs added for the analysis of the Fermi level (methods run: r²SCAN) used 18 vCPU-minutes.", "A calculation may also rest on runs that weren't added for it."]}}